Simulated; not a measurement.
{"formula": "Rb2K2PuO6", "space_group": "C2/m", "property": "effective masses", "method": {"name": "r²SCAN without spin–orbit coupling or phonons, as the bare bands' conductivity masses, averaged over each edge's carriers at 300 K", "program": "The DFT code and BoltzTraP2 26.3.1"}, "notes": ["A carrier's mass is the harmonic mean over directions.", "The distance to the next band is the least at one k-point, among the states within 0.1 eV of the edge.", "Values are capped at 50 mₑ. A heavier mass is only rough, and the interpolation's noise can make it far too light.", "In reality an actinide's 5f bands are much changed by spin–orbit coupling and by correlation, which are left out, so the figures for any edge that is made of them are only a rough guide.", "Coordinates of k are in the reciprocal axes of the conventional cell.", "The remaining notes are on the crystal's structure and ground state.", "The ground state's two gaps alone don't show whether spin–orbit coupling has inverted the bands.", "Where empty 5f levels set the gap, that in r²SCAN can be far narrower than a hybrid functional's, and we haven't tested it against measurement.", "With spin–orbit coupling a gap in r²SCAN is usually too narrow, unless the bands are inverted, so it needn't be nearer the real one than the gap without."], "caution": "Some of these results are doubtful; see the notes after them.", "values": {"electron_mass_mₑ": "over 50", "electron_masses_by_direction_mₑ": {"along b": "over 50", "at 10° from [10−1]": "over 50", "at 11° from [101]": "over 50"}, "electron_density_of_states_mass_mₑ": 48, "effective_density_of_conduction_states_at_300_K_per_cm3": 8.2e+21, "conduction_bottom_at": "zone-boundary point k = (0, 1, 0.5)", "distance_to_the_next_conduction_band_eV": 1.09, "hole_mass_mₑ": 8.3, "hole_masses_by_direction_mₑ": {"at 12° from the normal to the ab plane": 5.8, "along b": 7.4, "at 12° from a": 18}, "hole_density_of_states_mass_mₑ": 13, "effective_density_of_valence_states_at_300_K_per_cm3": 1.2e+21, "valence_top_at": "near k = (0.46, 0, 0.29)", "distance_to_the_next_valence_band_eV": 0.0}, "structure": {"cell": {"a": 6.743, "b": 10.646, "c": 6.637, "beta": 111.15}, "sites": [["Rb", "4g", 0, 0.1876, 0], ["K", "4h", 0, 0.3458, 0.5], ["Pu", "2c", 0, 0, 0.5], ["O", "4i", 0.1709, 0, 0.3135], ["O", "8j", 0.1832, 0.1325, 0.6801]], "relaxed_in": "r²SCAN", "starting_structure": "a calculated one from the Alexandria database"}, "ground_state": {"method": "r²SCAN", "program": "dft", "energy_above_hull_meV_per_atom": 103, "magnetic_order": "none"}, "notes_on_the_results": {"notes": ["The conduction band comes within 0.02 eV of its bottom at a point near k = (0.46, 0, 0.29) too.", "Electrons, whose edge lies at the zone-boundary point k = (0, 1, 0.5): 5700 mₑ along b, 11000 at 10° from [10−1] and 18000 at 11° from [101], with a harmonic mean of 9300. Their band comes within 0.02 eV of that edge at a point near k = (0.46, 0, 0.29), where the gap counts as direct. Their density-of-states mass, with all bands and valleys, is 47.5 mₑ. At the edge's own wavevector, the next band lies 1.16 eV higher. Among the states within 0.1 eV of the edge, that vertical distance falls to about 1.09 eV.", "With spin–orbit coupling the conduction bottom is at Γ, so the electrons' masses may differ from these.", "The gap of these bands, 0.81 eV, is well under HSE06's with spin–orbit coupling, 2.19, so their edges may be other states than the real ones, or have other shapes."], "on_the_method": {"known_error": "We have no test on bands as narrow as its electrons' and holes', whose masses depend strongly on the functional, and whose real carriers often hop as small polarons."}}, "run_times": {"this_property": ["r²SCAN single point with band energies, 4 runs (11 atoms, 96 k-points): from 7 s (bands at 78 k-points) to 20 s (bands at 320 k-points) on 16 vCPUs (Intel Xeon), summing to 56 s.", "r²SCAN single point with band energies, 2 runs (11 atoms, 96 k-points): 19 s (bands at 39 k-points) and 21 s (bands at 1 k-point) on 4 vCPUs (Intel Xeon).", "BoltzTraP2, band interpolation and Boltzmann transport (11 atoms, 7 bands, 381 irreducible k-points): 7 s on 4 vCPUs (AMD EPYC).", "Together these used 18 vCPU-minutes."]}}